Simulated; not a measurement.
{"formula": "CaVB4", "space_group": "P6/mmm", "property": "optical response and colour of a metal", "method": {"name": "r²SCAN", "program": "dft", "known_error": "In our tests on 21 metals, its reflectance near 633 nm missed the measured one by 4 percentage points in the median, but by 19 to 28 in copper, TiN and AuAl₂, and in an earlier test by 38 in VN."}, "notes": ["The spectrum is that of independent particles, without local fields or spin–orbit coupling. The free electrons' damping isn't calculated, but taken as 0.1 eV. The transitions between bands are smeared by 0.1 eV, and their lifetimes, which would smooth peaks and dips, are left out.", "A reflectance is a flat surface's at normal incidence, and the colour is that of its mirror reflection in daylight. They and ε are means over polarisations. The film is free-standing and has that mean ε, and the sunlight is AM1.5G. The sphere is far smaller than the wavelength, and a value for a range is a mean over photon energy. The dip is the lowest clear local minimum from 390 to 750 nm, and its place is only rough.", "These are the figures of the magnetic order that is given, and can change much with that order. The plasma energy and colour can be far off if the moments are false.", "The lowest plasmon is taken as the first energy at which ε₁ rises through zero with an ε₂ under 2, or under 5 if that zero is sharp. The strongest peak of energy loss can lie far higher."], "caution": "The crystal's structure or ground state is in some doubt; see the notes after the results.", "values": {"unscreened_plasma_energy_of_free_electrons_eV": 3.79, "least_unscreened_plasma_energy_over_polarisations_eV": 2.54, "polarisation_of_plasmon_and_onset": "across c", "lowest_plasmon_eV": 7.26, "interband_onset_eV": null, "reflectance_percent": {"450 nm": 48, "550 nm": 43, "633 nm": 45, "650 nm": 46}, "permittivity_at_633_nm": {"ε1": 1.7, "ε2": 13}, "dip_in_reflectance": {"wavelength_nm": 560, "reflectance_percent": 43}, "interband_ε2": {"0.5 eV": 21, "0.75 eV": 22, "1 eV": 24, "1.25 eV": 29, "1.5 eV": 24, "2 eV": 13, "3 eV": 11, "5 eV": 7.5}, "colour_CIELAB": {"L*": 72, "a*": 2, "b*": -3, "C*": 4}, "sunlight_absorbed_by_an_opaque_piece_percent": 48, "daylight_through_a_10_nm_film_percent": 32, "width_of_hyperbolic_range_eV": 0.0, "absorption_of_a_small_sphere_in_water_um2_per_um3": {"400 to 700 nm": 16, "700 to 1350 nm": 5.2}, "mean_interband_ε2_from_800_to_2500_nm": 25}, "structure": {"cell": {"a": 3.04, "c": 7.225}, "sites": [["Ca", "1a", 0, 0, 0], ["V", "1b", 0, 0, 0.5], ["B", "4h", "1/3", "2/3", 0.2899]], "relaxed_in": "r²SCAN", "starting_structure": "a calculated one from the Open Quantum Materials Database"}, "ground_state": {"method": "r²SCAN", "program": "dft", "energy_above_hull_meV_per_atom": 81, "magnetic_order": "antiferromagnetic", "kind_of_order_is_decided_in_this_method": false}, "notes_on_the_results": {"notes": ["The free electrons' plasma energy is 3.79 eV (4.3 across c and 2.5 along c). The plasmon is given for light polarised across c, where the crystal conducts best. That polarisation's ε₁ first rises through zero at 0.89 eV, but with an ε₂ of 33 that is too damped to count as a plasmon. The lowest zero that is sharp, or has little loss, is the plasmon at 7.26 eV. By axis, the lowest plasmons are: 7.26 eV (a zero at 0.89 eV is too damped) across c and none under 8 eV (a zero at 0.59 eV is too damped) along c.", "Up to 8 eV, the mean ε₂ of the transitions between bands has local peaks of 30 at 1.3 eV and 8.7 at 6.6 eV. For light polarised across c, the ε₂ of the transitions between bands is already over 1 at 0.3 eV, the lowest energy that is looked at, so no onset is given. A clear window, in which it stays under 1 just above the plasmon, is looked for only where the plasmon lies under 5 eV.", "At 633 nm, by axis, ε is −0.77 + 14i across c and 6.7 + 10i along c. Depending on the polarisation, it reflects 49% across c and 37% along c, a contrast of 13 points by the unrounded values.", "The absorption of a small sphere of it in water has no strong, clear peak between 0.5 and 5 eV, but rises to 65 μm² per μm³ by 5 eV. The sphere's plasmon needs ε₁ near −3.5 and a small ε₂.", "From 3.38 eV to 5.52 eV, ε₁ is negative for one polarisation and positive for another, and that is the widest of several such stretches. But to count as hyperbolic it has to be larger in size than ε₂ in both, and no such range is 0.05 eV wide. Within that stretch it comes nearest at 5.34 eV, where ε is −1.5 + 3.5i across c and 2.7 + 6.3i along c.", "The remaining notes are on the crystal's structure and ground state.", "The magnetic order is undecided, since the lowest states are too close to rank with confidence. Only some starts reach its moments, and DFT often gives such a metal moments that the real one lacks, so this one's may not be real."]}, "run_times": {"this_property": ["r²SCAN single point with independent-particle optics (12 atoms, 896 k-points, 97 bands, k·p interpolation between the k-points, spin-polarised): 64 s on 16 vCPUs (AMD EPYC)."]}}